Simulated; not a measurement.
{"formula": "C14H20CaO2", "space_group": "Fdd2", "property": "band gap", "method": {"name": "HSE06, without phonons or spin–orbit coupling, but for the values that name the coupling", "program": "dft", "known_error": "In our tests on crystals of molecules or rare-gas atoms, HSE06's gap was 2 to 4.6 eV narrower than our G₀W₀'s and 3.8 narrower than one measured band gap, though 0.3 above one edge of absorption."}, "notes": ["Coordinates of k are in the reciprocal axes of the conventional cell."], "values": {"band_gap_eV": 5.01, "gap_type": "indirect, but nearly direct", "valence_top_at": "zone-boundary point k = (1, 0, 0)", "conduction_bottom_at": "Γ", "least_direct_gap_eV": 5.04, "least_direct_gap_at": "Γ", "band_gap_with_spin_orbit_eV": 5.01}, "structure": {"cell": {"a": 13.443, "b": 21.622, "c": 8.993}, "sites": [["Ca", "8a", 0, 0, 0.0067], ["H", "16b", 0.0112, 0.2666, 0.1728], ["H", "16b", 0.0635, 0.3166, 0.437], ["H", "16b", 0.0368, 0.0528, 0.5545], ["H", "16b", 0.0666, 0.3392, 0.0051], ["H", "16b", 0.0854, 0.3757, 0.6792], ["H", "16b", 0.0744, 0.1497, 0.1684], ["H", "16b", 0.0882, 0.1428, 0.7039], ["H", "16b", 0.1149, 0.499, 0.1481], ["H", "16b", 0.0903, 0.4796, 0.8426], ["H", "16b", 0.1119, 0.1271, 0.8959], ["C", "16b", 0.0425, 0.0226, 0.6521], ["C", "16b", 0.0509, 0.2438, 0.2617], ["C", "16b", 0.0787, 0.27, 0.3999], ["C", "16b", 0.0837, 0.1819, 0.2593], ["C", "16b", 0.1182, 0.4193, 0.6459], ["C", "16b", 0.1098, 0.1074, 0.7843], ["C", "16b", 0.1214, 0.4738, 0.7326], ["O", "16b", 0.0374, 0.0589, 0.7848]], "relaxed_in": "r²SCAN+rVV10", "starting_structure": "a measured one from the Crystallography Open Database"}, "ground_state": {"method": "r²SCAN+rVV10", "program": "dft", "energy_above_hull_meV_per_atom": 217, "band_gap_eV": 4.19, "magnetic_order": "none"}, "notes_on_the_results": {"notes": ["Spin–orbit coupling doesn't change the gap in r²SCAN on this structure, and so is taken not to change HSE06's.", "The remaining notes are on the crystal's structure and ground state.", "Its volume ends 7% smaller than in the measured structure from which it began. The calculation leaves out thermal and zero-point expansion."]}, "run_times": {"this_property": ["HSE06 single point with band energies (74 atoms, 15 k-points, bands at 5 k-points): 1.8 min on 32 vCPUs (Intel Xeon).", "r²SCAN single point, 2 runs (74 atoms): 9 s (16 k-points) and 27 s (63 k-points) on 16 vCPUs (Intel Xeon).", "r²SCAN single point with band energies, 2 runs (74 atoms, 16 k-points): 21 s (bands at 16 k-points) and 59 s (bands at 41 k-points) on 16 vCPUs (Intel Xeon).", "r²SCAN+SOC single point with band energies (74 atoms, 16 k-points, with a search for the band edges over many further k-points): 1.9 min on 16 vCPUs (Intel Xeon).", "Together these used 2.0 vCPU-hours.", "Of these, the runs added for a study of the band edges with spin–orbit coupling (methods run: r²SCAN, r²SCAN+SOC) used 61 vCPU-minutes.", "A calculation may also rest on runs that weren't added for it."]}}